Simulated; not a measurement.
{"material": "amorphous Si₀.₈Ba₀.₂O₁.₈ on 4H-SiC", "family": "amorphous insulators on GaN and silicon carbide", "design": {"channel": "4H-SiC", "host": "Si", "guest": "Ba", "share": 0.2, "nitrogen": 0}, "what": "one periodic stack of amorphous Si₀.₈Ba₀.₂O₁.₈ and 4H-SiC(0001), with two interfaces", "formula": "Ba7C120H24O75Si148", "method": "Quenched from the melt with the learned potential PET-MAD, and partly relaxed in r²SCAN with the channel's inner planes held. The barriers use this stack's line-up, HSE06 edges for the channel, and dielectric-dependent PBE0 edges for the vibrating glass. The channel is two mirrored halves, whose backs are capped with hydrogen and face each other across a gap.", "check_against_measurements": {"summary": "Barriers for holes were compared with 18 photoemission values from three groups, mostly of simple oxides on GaN. A change of insulator within one group's values was 0.63 eV off, against 1.03 eV for predicting no change, but among the metal oxides alone it was hardly better than predicting no change. Barriers for electrons failed the same check (1.6 eV off, no better than no change), and oxynitrides, the interface's own dipole and the other properties are unchecked.", "properties": {"barrier for holes": {"bar": "missed, with an error in a change of 0.63 eV, where 0.5 was allowed and predicting no change gives 1.03", "least_change_taken_as_resolved": "0.65 eV"}}, "failed": {"barrier for electrons": "an error in a change of 1.63 eV, against a bar of 0.50 and 1.60 for predicting no change"}}, "known_limit": "Against 12 measured cases on GaN and SiC, ten of this method's conduction edges were within about 0.8 eV, as often high as low. MgO's was about 3 eV too low, and that of an oxide of Al and Ti 1.5 eV too high. So a change in the barrier for electrons between insulators was no better than predicting none.", "caveats": ["By our own rule, a cell is partly crystallised if its cations' strongest Bragg peak is over half a perfect crystal's. Glassy ones have 0.15 to 0.4 of it, and some lie between.", "The hybrid's gaps of these glasses can miss those of real films by about 2 eV either way. Silica's is 9.9 eV against a measured 8.9 (Afanas'ev and Stesmans, 2000), and MgO's barriers on GaN are 2.3 eV for holes and 0.1 for electrons, against a measured 1.2 and 2.8 (Supardan and colleagues, 2019)."], "against_photoemission": "This very pair wasn't compared. In the check's SiO₂ on 4H-SiC, the insulator's conduction edge over the channel's valence edge is 0.13 eV above one group's measured value, and the barrier for holes is 0.88 eV above one group's measured value. This design may miss by another amount.", "quench_ps": 13.8, "partly_crystallised": false, "strongest_bragg_peak_of_the_cations": 0.226, "barriers_ev": {"electrons": 1.639, "holes": 3.077}, "r2scan_gap_at_one_k_point_ev": 2.263, "largest_force_left_ev_angstrom": 0.071, "structure_from_learned_potential": {"lattice_angstrom": [[9.228, 5.328, 0.0], [-9.228, 5.328, 0.0], [0.0, 0.0, 47.067]], "sites_fractional": [["Si", 0.0002, 0.5063, 0.58], ["Si", 0.1671, 0.8379, 0.5817], ["Si", 0.0022, 0.0015, 0.5826], ["Si", 0.1658, 0.3348, 0.579], ["Si", 0.3312, 0.6671, 0.5805], ["Si", 0.3328, 0.1679, 0.5822], ["Si", 0.4951, 0.5047, 0.583], ["Si", 0.6655, 0.8358, 0.5829], ["Si", 0.5076, 0.0032, 0.5838], ["Si", 0.667, 0.3388, 0.5809], ["Si", 0.8306, 0.6681, 0.5837], ["Si", 0.8362, 0.181, 0.5829], ["C", 0.1673, 0.6722, 0.5686], ["C", 0.3388, 0.0033, 0.5696], ["C", 0.1666, 0.1669, 0.5682], ["C", 0.3328, 0.5022, 0.5669], ["C", 0.5001, 0.8354, 0.5691], ["C", 0.4982, 0.3376, 0.5704], ["C", 0.6636, 0.6691, 0.5696], ["C", 0.8348, 0.007, 0.5715], ["C", 0.6669, 0.1703, 0.5687], ["C", 0.8324, 0.5038, 0.5676], ["C", 0.9988, 0.8349, 0.5687], ["C", 0.0009, 0.3383, 0.5675], ["Si", 0.1666, 0.6678, 0.5284], ["Si", 0.3348, 0.0007, 0.5291], ["Si", 0.1665, 0.166, 0.5284], ["Si", 0.3339, 0.5006, 0.5278], ["Si", 0.5001, 0.8338, 0.5289], ["Si", 0.4995, 0.3343, 0.5291], ["Si", 0.6658, 0.667, 0.5293], ["Si", 0.8337, 0.0014, 0.5296], ["Si", 0.6665, 0.1669, 0.5288], ["Si", 0.8331, 0.5009, 0.5283], ["Si", 0.9994, 0.8333, 0.5289], ["Si", 0.9995, 0.3337, 0.528], ["C", 0.1667, 0.5, 0.5155], ["C", 0.3333, 0.8333, 0.5155], ["C", 0.1667, 1.0, 0.5155], ["C", 0.3333, 0.3333, 0.5155], ["C", 0.5, 0.6667, 0.5155], ["C", 0.5, 0.1667, 0.5155], ["C", 0.6667, 0.5, 0.5155], ["C", 0.8333, 0.8333, 0.5155], ["C", 0.6667, 1.0, 0.5155], ["C", 0.8333, 0.3333, 0.5155], ["C", 0.0, 0.6667, 0.5155], ["C", 0.0, 0.1667, 0.5155], ["Si", 0.1667, 0.5, 0.4752], ["Si", 0.3333, 0.8333, 0.4752], ["Si", 0.1667, 1.0, 0.4752], ["Si", 0.3333, 0.3333, 0.4752], ["Si", 0.5, 0.6667, 0.4752], ["Si", 0.5, 0.1667, 0.4752], ["Si", 0.6667, 0.5, 0.4752], ["Si", 0.8333, 0.8333, 0.4752], ["Si", 0.6667, 1.0, 0.4752], ["Si", 0.8333, 0.3333, 0.4752], ["Si", 0.0, 0.6667, 0.4752], ["Si", 0.0, 0.1667, 0.4752], ["C", 0.1667, 0.6667, 0.4618], ["C", 0.3333, 0.0, 0.4618], ["C", 0.1667, 0.1667, 0.4618], ["C", 0.3333, 0.5, 0.4618], ["C", 0.5, 0.8333, 0.4618], ["C", 0.5, 0.3333, 0.4618], ["C", 0.6667, 0.6667, 0.4618], ["C", 0.8333, 0.0, 0.4618], ["C", 0.6667, 0.1667, 0.4618], ["C", 0.8333, 0.5, 0.4618], ["C", 0.0, 0.8333, 0.4618], ["C", 0.0, 0.3333, 0.4618], ["Si", 0.1667, 0.6667, 0.4217], ["Si", 0.3333, 0.0, 0.4217], ["Si", 0.1667, 0.1667, 0.4217], ["Si", 0.3333, 0.5, 0.4217], ["Si", 0.5, 0.8333, 0.4217], ["Si", 0.5, 0.3333, 0.4217], ["Si", 0.6667, 0.6667, 0.4217], ["Si", 0.8333, 0.0, 0.4217], ["Si", 0.6667, 0.1667, 0.4217], ["Si", 0.8333, 0.5, 0.4217], ["Si", 0.0, 0.8333, 0.4217], ["Si", 0.0, 0.3333, 0.4217], ["C", 1.0, 0.5, 0.4085], ["C", 0.1667, 0.8333, 0.4085], ["C", 0.0, 0.0, 0.4085], ["C", 0.1667, 0.3333, 0.4085], ["C", 0.3333, 0.6667, 0.4085], ["C", 0.3333, 0.1667, 0.4085], ["C", 0.5, 0.5, 0.4085], ["C", 0.6667, 0.8333, 0.4085], ["C", 0.5, 1.0, 0.4085], ["C", 0.6667, 0.3333, 0.4085], ["C", 0.8333, 0.6667, 0.4085], ["C", 0.8333, 0.1667, 0.4085], ["Si", 1.0, 0.5, 0.3683], ["Si", 0.1667, 0.8333, 0.3683], ["Si", 0.0, 0.0, 0.3683], ["Si", 0.1667, 0.3333, 0.3683], ["Si", 0.3333, 0.6667, 0.3683], ["Si", 0.3333, 0.1667, 0.3683], ["Si", 0.5, 0.5, 0.3683], ["Si", 0.6667, 0.8333, 0.3683], ["Si", 0.5, 1.0, 0.3683], ["Si", 0.6667, 0.3333, 0.3683], ["Si", 0.8333, 0.6667, 0.3683], ["Si", 0.8333, 0.1667, 0.3683], ["C", 0.1667, 0.6667, 0.3549], ["C", 0.3333, 0.0, 0.3549], ["C", 0.1667, 0.1667, 0.3549], ["C", 0.3333, 0.5, 0.3549], ["C", 0.5, 0.8333, 0.3549], ["C", 0.5, 0.3333, 0.3549], ["C", 0.6667, 0.6667, 0.3549], ["C", 0.8333, 0.0, 0.3549], ["C", 0.6667, 0.1667, 0.3549], ["C", 0.8333, 0.5, 0.3549], ["C", 0.0, 0.8333, 0.3549], ["C", 0.0, 0.3333, 0.3549], ["H", 0.1667, 0.6667, 0.3321], ["H", 0.3333, 0.0, 0.3321], ["H", 0.1667, 0.1667, 0.3321], ["H", 0.3333, 0.5, 0.3321], ["H", 0.5, 0.8333, 0.3321], ["H", 0.5, 0.3333, 0.3321], ["H", 0.6667, 0.6667, 0.3321], ["H", 0.8333, 0.0, 0.3321], ["H", 0.6667, 0.1667, 0.3321], ["H", 0.8333, 0.5, 0.3321], ["H", 0.0, 0.8333, 0.3321], ["H", 0.0, 0.3333, 0.3321], ["Si", 0.9987, 0.503, 0.9996], ["Si", 0.17, 0.8397, 0.0004], ["Si", 0.9973, 0.0062, 0.9975], ["Si", 0.1612, 0.3287, 0.9979], ["Si", 0.3321, 0.6671, 0.9982], ["Si", 0.3354, 0.1684, 0.0007], ["Si", 0.4992, 0.4964, 0.0], ["Si", 0.667, 0.8286, 0.0023], ["Si", 0.5117, 0.9981, 0.9983], ["Si", 0.6633, 0.3312, 0.0016], ["Si", 0.8299, 0.661, 0.9995], ["Si", 0.838, 0.175, 0.0013], ["C", 0.1673, 0.6697, 0.0124], ["C", 0.3412, 0.0019, 0.0123], ["C", 0.166, 0.1651, 0.0129], ["C", 0.3313, 0.4991, 0.0112], ["C", 0.4987, 0.8297, 0.0134], ["C", 0.4992, 0.3331, 0.0151], ["C", 0.6664, 0.6624, 0.0138], ["C", 0.8326, 0.0022, 0.0135], ["C", 0.6676, 0.1668, 0.0135], ["C", 0.8319, 0.498, 0.0139], ["C", 0.9979, 0.8353, 0.0112], ["C", 0.0037, 0.3398, 0.014], ["Si", 0.167, 0.667, 0.0531], ["Si", 0.3355, 0.0005, 0.0531], ["Si", 0.1662, 0.1663, 0.053], ["Si", 0.3325, 0.4996, 0.0525], ["Si", 0.499, 0.8327, 0.0535], ["Si", 0.4997, 0.3335, 0.0542], ["Si", 0.6666, 0.6653, 0.0537], ["Si", 0.8339, 0.0007, 0.0535], ["Si", 0.6664, 0.1663, 0.0536], ["Si", 0.8331, 0.4996, 0.0537], ["Si", 0.9994, 0.8342, 0.0526], ["Si", 0.0011, 0.3349, 0.0535], ["C", 0.1667, 0.5, 0.0668], ["C", 0.3333, 0.8333, 0.0668], ["C", 0.1667, 1.0, 0.0668], ["C", 0.3333, 0.3333, 0.0668], ["C", 0.5, 0.6667, 0.0668], ["C", 0.5, 0.1667, 0.0668], ["C", 0.6667, 0.5, 0.0668], ["C", 0.8333, 0.8333, 0.0668], ["C", 0.6667, 1.0, 0.0668], ["C", 0.8333, 0.3333, 0.0668], ["C", 0.0, 0.6667, 0.0668], ["C", 0.0, 0.1667, 0.0668], ["Si", 0.1667, 0.5, 0.107], ["Si", 0.3333, 0.8333, 0.107], ["Si", 0.1667, 1.0, 0.107], ["Si", 0.3333, 0.3333, 0.107], ["Si", 0.5, 0.6667, 0.107], ["Si", 0.5, 0.1667, 0.107], ["Si", 0.6667, 0.5, 0.107], ["Si", 0.8333, 0.8333, 0.107], ["Si", 0.6667, 1.0, 0.107], ["Si", 0.8333, 0.3333, 0.107], ["Si", 0.0, 0.6667, 0.107], ["Si", 0.0, 0.1667, 0.107], ["C", 0.1667, 0.6667, 0.1204], ["C", 0.3333, 0.0, 0.1204], ["C", 0.1667, 0.1667, 0.1204], ["C", 0.3333, 0.5, 0.1204], ["C", 0.5, 0.8333, 0.1204], ["C", 0.5, 0.3333, 0.1204], ["C", 0.6667, 0.6667, 0.1204], ["C", 0.8333, 0.0, 0.1204], ["C", 0.6667, 0.1667, 0.1204], ["C", 0.8333, 0.5, 0.1204], ["C", 0.0, 0.8333, 0.1204], ["C", 0.0, 0.3333, 0.1204], ["Si", 0.1667, 0.6667, 0.1605], ["Si", 0.3333, 0.0, 0.1605], ["Si", 0.1667, 0.1667, 0.1605], ["Si", 0.3333, 0.5, 0.1605], ["Si", 0.5, 0.8333, 0.1605], ["Si", 0.5, 0.3333, 0.1605], ["Si", 0.6667, 0.6667, 0.1605], ["Si", 0.8333, 0.0, 0.1605], ["Si", 0.6667, 0.1667, 0.1605], ["Si", 0.8333, 0.5, 0.1605], ["Si", 0.0, 0.8333, 0.1605], ["Si", 0.0, 0.3333, 0.1605], ["C", 1.0, 0.5, 0.1737], ["C", 0.1667, 0.8333, 0.1737], ["C", 0.0, 0.0, 0.1737], ["C", 0.1667, 0.3333, 0.1737], ["C", 0.3333, 0.6667, 0.1737], ["C", 0.3333, 0.1667, 0.1737], ["C", 0.5, 0.5, 0.1737], ["C", 0.6667, 0.8333, 0.1737], ["C", 0.5, 1.0, 0.1737], ["C", 0.6667, 0.3333, 0.1737], ["C", 0.8333, 0.6667, 0.1737], ["C", 0.8333, 0.1667, 0.1737], ["Si", 1.0, 0.5, 0.214], ["Si", 0.1667, 0.8333, 0.214], ["Si", 0.0, 0.0, 0.214], ["Si", 0.1667, 0.3333, 0.214], ["Si", 0.3333, 0.6667, 0.214], ["Si", 0.3333, 0.1667, 0.214], ["Si", 0.5, 0.5, 0.214], ["Si", 0.6667, 0.8333, 0.214], ["Si", 0.5, 1.0, 0.214], ["Si", 0.6667, 0.3333, 0.214], ["Si", 0.8333, 0.6667, 0.214], ["Si", 0.8333, 0.1667, 0.214], ["C", 0.1667, 0.6667, 0.2274], ["C", 0.3333, 0.0, 0.2274], ["C", 0.1667, 0.1667, 0.2274], ["C", 0.3333, 0.5, 0.2274], ["C", 0.5, 0.8333, 0.2274], ["C", 0.5, 0.3333, 0.2274], ["C", 0.6667, 0.6667, 0.2274], ["C", 0.8333, 0.0, 0.2274], ["C", 0.6667, 0.1667, 0.2274], ["C", 0.8333, 0.5, 0.2274], ["C", 0.0, 0.8333, 0.2274], ["C", 0.0, 0.3333, 0.2274], ["H", 0.1667, 0.6667, 0.2501], ["H", 0.3333, 0.0, 0.2501], ["H", 0.1667, 0.1667, 0.2501], ["H", 0.3333, 0.5, 0.2501], ["H", 0.5, 0.8333, 0.2501], ["H", 0.5, 0.3333, 0.2501], ["H", 0.6667, 0.6667, 0.2501], ["H", 0.8333, 0.0, 0.2501], ["H", 0.6667, 0.1667, 0.2501], ["H", 0.8333, 0.5, 0.2501], ["H", 0.0, 0.8333, 0.2501], ["H", 0.0, 0.3333, 0.2501], ["O", 0.1993, 0.8289, 0.8645], ["O", 0.5466, 0.392, 0.8105], ["Si", 0.1322, 0.4338, 0.6839], ["O", 0.3033, 0.3043, 0.8427], ["Si", 0.3907, 0.487, 0.7187], ["O", 0.8562, 0.8246, 0.8046], ["O", 0.6423, 0.3244, 0.9668], ["O", 0.2557, 0.4761, 0.66], ["O", 0.1727, 0.8597, 0.6164], ["O", 0.2691, 0.2401, 0.7893], ["Si", 0.9367, 0.5558, 0.6824], ["Si", 0.6666, 0.4734, 0.7863], ["O", 0.9942, 0.719, 0.6683], ["O", 0.2017, 0.9758, 0.9107], ["Si", 0.7765, 0.1569, 0.8313], ["O", 0.2256, 0.4507, 0.712], ["O", 0.8115, 0.2738, 0.8045], ["Si", 0.7101, 0.2241, 0.7766], ["O", 0.6832, 0.346, 0.6157], ["Si", 0.47, 0.0333, 0.8146], ["O", 0.9865, 0.0292, 0.9631], ["O", 0.3564, 0.1872, 0.9662], ["Ba", 0.7038, 0.6897, 0.6603], ["O", 0.4647, 0.6401, 0.7377], ["O", 0.8357, 0.5413, 0.7078], ["O", 0.3136, 0.1472, 0.6172], ["Si", 0.1727, 0.0014, 0.6295], ["O", 0.6095, 0.8015, 0.7834], ["O", 0.8583, 0.9853, 0.7638], ["Si", 0.9625, 0.1617, 0.9467], ["O", 0.0031, 0.7928, 0.7615], ["Ba", 0.4668, 0.8758, 0.7123], ["Si", 0.3766, 0.2684, 0.8176], ["O", 0.6723, 0.3479, 0.766], ["Si", 0.2231, 0.223, 0.7567], ["O", 0.9902, 0.5228, 0.965], ["O", 0.1842, 0.866, 0.966], ["O", 0.8333, 0.5745, 0.7963], ["Si", 0.8924, 0.5666, 0.9441], ["O", 0.0292, 0.0034, 0.6175], ["Si", 0.637, 0.9132, 0.9462], ["O", 0.3184, 0.6422, 0.615], ["Si", 0.1957, 0.7657, 0.8326], ["O", 0.4546, 0.0488, 0.8829], ["O", 0.5004, 0.473, 0.9655], ["Si", 0.8372, 0.3715, 0.6281], ["O", 0.1415, 0.5994, 0.8358], ["O", 0.8354, 0.4213, 0.6604], ["O", 0.9818, 0.2828, 0.6785], ["Ba", 0.6771, 0.1912, 0.9107], ["O", 0.521, 0.8106, 0.9224], ["O", 0.6199, 0.5694, 0.7673], ["O", 0.8627, 0.0712, 0.7123], ["Si", 0.7759, 0.9085, 0.7933], ["Si", 0.946, 0.7474, 0.7945], ["Ba", 0.0327, 0.4747, 0.8885], ["O", 0.5536, 0.0771, 0.7826], ["O", 0.6572, 0.8402, 0.618], ["Si", 0.1556, 0.8439, 0.9332], ["O", 0.5506, 0.9892, 0.9638], ["O", 0.1761, 0.3465, 0.6136], ["O", 0.9866, 0.502, 0.6147], ["Si", 0.3526, 0.6962, 0.9289], ["O", 0.6788, 0.1481, 0.6941], ["O", 0.13, 0.3024, 0.9644], ["Si", 0.3051, 0.4936, 0.6278], ["O", 0.0156, 0.2376, 0.9162], ["Si", 0.5078, 0.6339, 0.7721], ["O", 0.2824, 0.5584, 0.9096], ["Si", 0.088, 0.8655, 0.6861], ["O", 0.5045, 0.8262, 0.6642], ["O", 0.8179, 0.6644, 0.6171], ["O", 0.3541, 0.8628, 0.8168], ["O", 0.9856, 0.8943, 0.7083], ["Ba", 0.1354, 0.3876, 0.8137], ["O", 0.3667, 0.5422, 0.7893], ["O", 0.8546, 0.1979, 0.9673], ["O", 0.8803, 0.2439, 0.8562], ["Ba", 0.2722, 0.3006, 0.8998], ["O", 0.8191, 0.6358, 0.9649], ["Si", 0.3, 0.9309, 0.8898], ["O", 0.358, 0.3425, 0.7379], ["O", 0.6037, 0.0827, 0.8363], ["O", 0.2789, 0.8052, 0.918], ["O", 0.1913, 0.0654, 0.7457], ["O", 0.1869, 0.8612, 0.7135], ["Si", 0.9021, 0.1257, 0.7448], ["O", 0.0847, 0.7976, 0.8139], ["O", 0.4615, 0.5044, 0.6183], ["O", 0.327, 0.6755, 0.9632], ["Si", 0.0851, 0.9009, 0.736], ["O", 0.0041, 0.7099, 0.925], ["O", 0.5388, 0.002, 0.6186], ["Si", 0.5016, 0.3293, 0.9524], ["O", 0.7834, 0.0221, 0.9306], ["O", 0.3833, 0.119, 0.8189], ["Ba", 0.5979, 0.3286, 0.7087], ["O", 0.7682, 0.0314, 0.6572], ["O", 0.4954, 0.4991, 0.6937], ["Si", 0.8191, 0.1398, 0.685], ["O", 0.8006, 0.0304, 0.8162], ["O", 0.0888, 0.5583, 0.6868], ["O", 0.8409, 0.2257, 0.617], ["O", 0.075, 0.2336, 0.7522], ["O", 0.4989, 0.3158, 0.9194], ["O", 0.8033, 0.1997, 0.7522], ["Si", 0.6106, 0.9314, 0.6404], ["O", 0.8197, 0.4538, 0.9194], ["O", 0.1795, 0.9958, 0.664], ["O", 0.6595, 0.8102, 0.9681]]}, "structure_after_r2scan": {"lattice_angstrom": [[9.228, 5.328, 0.0], [-9.228, 5.328, 0.0], [0.0, 0.0, 47.067]], "sites_fractional": [["Si", 0.9997, 0.5034, 0.5803], ["Si", 0.1666, 0.8354, 0.5818], ["Si", 0.0016, 0.9993, 0.5826], ["Si", 0.1652, 0.3326, 0.5794], ["Si", 0.3309, 0.6649, 0.5807], ["Si", 0.332, 0.1649, 0.5828], ["Si", 0.4954, 0.5021, 0.5828], ["Si", 0.6654, 0.8323, 0.5827], ["Si", 0.5075, 0.9997, 0.5841], ["Si", 0.6674, 0.3362, 0.5812], ["Si", 0.831, 0.6657, 0.5836], ["Si", 0.8357, 0.1771, 0.5829], ["C", 0.1668, 0.6698, 0.5689], ["C", 0.3389, 0.0012, 0.57], ["C", 0.1666, 0.1655, 0.5685], ["C", 0.3324, 0.5002, 0.5671], ["C", 0.4997, 0.8327, 0.5692], ["C", 0.4979, 0.3347, 0.5707], ["C", 0.664, 0.6665, 0.5695], ["C", 0.8342, 0.0041, 0.5715], ["C", 0.666, 0.1675, 0.5689], ["C", 0.8324, 0.5015, 0.5678], ["C", 0.9987, 0.833, 0.5687], ["C", 0.0007, 0.3359, 0.5677], ["Si", 0.1664, 0.6674, 0.5285], ["Si", 0.3351, 0.0003, 0.5293], ["Si", 0.1666, 0.1658, 0.5286], ["Si", 0.3338, 0.5004, 0.5279], ["Si", 0.4998, 0.8332, 0.5289], ["Si", 0.4994, 0.3336, 0.5292], ["Si", 0.6658, 0.6663, 0.5292], ["Si", 0.8337, 0.001, 0.5295], ["Si", 0.6663, 0.1664, 0.5289], ["Si", 0.8331, 0.5005, 0.5284], ["Si", 0.9994, 0.8329, 0.5289], ["Si", 0.9995, 0.3334, 0.5282], ["C", 0.1667, 0.5, 0.5155], ["C", 0.3333, 0.8333, 0.5155], ["C", 0.1667, 1.0, 0.5155], ["C", 0.3333, 0.3333, 0.5155], ["C", 0.5, 0.6667, 0.5155], ["C", 0.5, 0.1667, 0.5155], ["C", 0.6667, 0.5, 0.5155], ["C", 0.8333, 0.8333, 0.5155], ["C", 0.6667, 1.0, 0.5155], ["C", 0.8333, 0.3333, 0.5155], ["C", 0.0, 0.6667, 0.5155], ["C", 0.0, 0.1667, 0.5155], ["Si", 0.1667, 0.5, 0.4752], ["Si", 0.3333, 0.8333, 0.4752], ["Si", 0.1667, 1.0, 0.4752], ["Si", 0.3333, 0.3333, 0.4752], ["Si", 0.5, 0.6667, 0.4752], ["Si", 0.5, 0.1667, 0.4752], ["Si", 0.6667, 0.5, 0.4752], ["Si", 0.8333, 0.8333, 0.4752], ["Si", 0.6667, 1.0, 0.4752], ["Si", 0.8333, 0.3333, 0.4752], ["Si", 0.0, 0.6667, 0.4752], ["Si", 0.0, 0.1667, 0.4752], ["C", 0.1667, 0.6667, 0.4618], ["C", 0.3333, 0.0, 0.4618], ["C", 0.1667, 0.1667, 0.4618], ["C", 0.3333, 0.5, 0.4618], ["C", 0.5, 0.8333, 0.4618], ["C", 0.5, 0.3333, 0.4618], ["C", 0.6667, 0.6667, 0.4618], ["C", 0.8333, 0.0, 0.4618], ["C", 0.6667, 0.1667, 0.4618], ["C", 0.8333, 0.5, 0.4618], ["C", 0.0, 0.8333, 0.4618], ["C", 0.0, 0.3333, 0.4618], ["Si", 0.1667, 0.6667, 0.4217], ["Si", 0.3333, 0.0, 0.4217], ["Si", 0.1667, 0.1667, 0.4217], ["Si", 0.3333, 0.5, 0.4217], ["Si", 0.5, 0.8333, 0.4217], ["Si", 0.5, 0.3333, 0.4217], ["Si", 0.6667, 0.6667, 0.4217], ["Si", 0.8333, 0.0, 0.4217], ["Si", 0.6667, 0.1667, 0.4217], ["Si", 0.8333, 0.5, 0.4217], ["Si", 0.0, 0.8333, 0.4217], ["Si", 0.0, 0.3333, 0.4217], ["C", 1.0, 0.5, 0.4085], ["C", 0.1667, 0.8333, 0.4085], ["C", 0.0, 0.0, 0.4085], ["C", 0.1667, 0.3333, 0.4085], ["C", 0.3333, 0.6667, 0.4085], ["C", 0.3333, 0.1667, 0.4085], ["C", 0.5, 0.5, 0.4085], ["C", 0.6667, 0.8333, 0.4085], ["C", 0.5, 1.0, 0.4085], ["C", 0.6667, 0.3333, 0.4085], ["C", 0.8333, 0.6667, 0.4085], ["C", 0.8333, 0.1667, 0.4085], ["Si", 1.0, 0.5, 0.3683], ["Si", 0.1667, 0.8333, 0.3683], ["Si", 0.0, 0.0, 0.3683], ["Si", 0.1667, 0.3333, 0.3683], ["Si", 0.3333, 0.6667, 0.3683], ["Si", 0.3333, 0.1667, 0.3683], ["Si", 0.5, 0.5, 0.3683], ["Si", 0.6667, 0.8333, 0.3683], ["Si", 0.5, 1.0, 0.3683], ["Si", 0.6667, 0.3333, 0.3683], ["Si", 0.8333, 0.6667, 0.3683], ["Si", 0.8333, 0.1667, 0.3683], ["C", 0.1667, 0.6667, 0.3549], ["C", 0.3333, 0.0, 0.3549], ["C", 0.1667, 0.1667, 0.3549], ["C", 0.3333, 0.5, 0.3549], ["C", 0.5, 0.8333, 0.3549], ["C", 0.5, 0.3333, 0.3549], ["C", 0.6667, 0.6667, 0.3549], ["C", 0.8333, 0.0, 0.3549], ["C", 0.6667, 0.1667, 0.3549], ["C", 0.8333, 0.5, 0.3549], ["C", 0.0, 0.8333, 0.3549], ["C", 0.0, 0.3333, 0.3549], ["H", 0.1667, 0.6667, 0.3321], ["H", 0.3333, 0.0, 0.3321], ["H", 0.1667, 0.1667, 0.3321], ["H", 0.3333, 0.5, 0.3321], ["H", 0.5, 0.8333, 0.3321], ["H", 0.5, 0.3333, 0.3321], ["H", 0.6667, 0.6667, 0.3321], ["H", 0.8333, 0.0, 0.3321], ["H", 0.6667, 0.1667, 0.3321], ["H", 0.8333, 0.5, 0.3321], ["H", 0.0, 0.8333, 0.3321], ["H", 0.0, 0.3333, 0.3321], ["Si", 0.9976, 0.5015, 0.0], ["Si", 0.1687, 0.8378, 0.0003], ["Si", 0.9961, 0.0039, 0.9981], ["Si", 0.1597, 0.3272, 0.9984], ["Si", 0.3312, 0.6656, 0.9986], ["Si", 0.3335, 0.1672, 0.001], ["Si", 0.4981, 0.4963, 0.0005], ["Si", 0.6661, 0.8277, 0.0025], ["Si", 0.5101, 0.9965, 0.9987], ["Si", 0.6618, 0.3301, 0.002], ["Si", 0.8292, 0.6596, 0.9997], ["Si", 0.8364, 0.1735, 0.0015], ["C", 0.1666, 0.6687, 0.0125], ["C", 0.3396, 0.0006, 0.0122], ["C", 0.165, 0.1639, 0.0132], ["C", 0.3301, 0.498, 0.0114], ["C", 0.4979, 0.8286, 0.0136], ["C", 0.4978, 0.3323, 0.0153], ["C", 0.666, 0.6618, 0.0139], ["C", 0.8315, 0.0009, 0.0137], ["C", 0.6664, 0.1658, 0.0136], ["C", 0.8308, 0.4967, 0.0141], ["C", 0.9972, 0.8337, 0.0113], ["C", 0.0023, 0.3383, 0.0142], ["Si", 0.1668, 0.6668, 0.053], ["Si", 0.3353, 0.0002, 0.053], ["Si", 0.166, 0.1661, 0.0531], ["Si", 0.3322, 0.4993, 0.0526], ["Si", 0.4988, 0.8324, 0.0535], ["Si", 0.4994, 0.3333, 0.0542], ["Si", 0.6666, 0.6651, 0.0537], ["Si", 0.8336, 0.0005, 0.0535], ["Si", 0.6663, 0.1661, 0.0536], ["Si", 0.8328, 0.4992, 0.0537], ["Si", 0.9992, 0.8338, 0.0526], ["Si", 0.0008, 0.3348, 0.0536], ["C", 0.1667, 0.5, 0.0668], ["C", 0.3333, 0.8333, 0.0668], ["C", 0.1667, 1.0, 0.0668], ["C", 0.3333, 0.3333, 0.0668], ["C", 0.5, 0.6667, 0.0668], ["C", 0.5, 0.1667, 0.0668], ["C", 0.6667, 0.5, 0.0668], ["C", 0.8333, 0.8333, 0.0668], ["C", 0.6667, 1.0, 0.0668], ["C", 0.8333, 0.3333, 0.0668], ["C", 0.0, 0.6667, 0.0668], ["C", 0.0, 0.1667, 0.0668], ["Si", 0.1667, 0.5, 0.107], ["Si", 0.3333, 0.8333, 0.107], ["Si", 0.1667, 1.0, 0.107], ["Si", 0.3333, 0.3333, 0.107], ["Si", 0.5, 0.6667, 0.107], ["Si", 0.5, 0.1667, 0.107], ["Si", 0.6667, 0.5, 0.107], ["Si", 0.8333, 0.8333, 0.107], ["Si", 0.6667, 1.0, 0.107], ["Si", 0.8333, 0.3333, 0.107], ["Si", 0.0, 0.6667, 0.107], ["Si", 0.0, 0.1667, 0.107], ["C", 0.1667, 0.6667, 0.1204], ["C", 0.3333, 0.0, 0.1204], ["C", 0.1667, 0.1667, 0.1204], ["C", 0.3333, 0.5, 0.1204], ["C", 0.5, 0.8333, 0.1204], ["C", 0.5, 0.3333, 0.1204], ["C", 0.6667, 0.6667, 0.1204], ["C", 0.8333, 0.0, 0.1204], ["C", 0.6667, 0.1667, 0.1204], ["C", 0.8333, 0.5, 0.1204], ["C", 0.0, 0.8333, 0.1204], ["C", 0.0, 0.3333, 0.1204], ["Si", 0.1667, 0.6667, 0.1605], ["Si", 0.3333, 0.0, 0.1605], ["Si", 0.1667, 0.1667, 0.1605], ["Si", 0.3333, 0.5, 0.1605], ["Si", 0.5, 0.8333, 0.1605], ["Si", 0.5, 0.3333, 0.1605], ["Si", 0.6667, 0.6667, 0.1605], ["Si", 0.8333, 0.0, 0.1605], ["Si", 0.6667, 0.1667, 0.1605], ["Si", 0.8333, 0.5, 0.1605], ["Si", 0.0, 0.8333, 0.1605], ["Si", 0.0, 0.3333, 0.1605], ["C", 1.0, 0.5, 0.1737], ["C", 0.1667, 0.8333, 0.1737], ["C", 0.0, 0.0, 0.1737], ["C", 0.1667, 0.3333, 0.1737], ["C", 0.3333, 0.6667, 0.1737], ["C", 0.3333, 0.1667, 0.1737], ["C", 0.5, 0.5, 0.1737], ["C", 0.6667, 0.8333, 0.1737], ["C", 0.5, 1.0, 0.1737], ["C", 0.6667, 0.3333, 0.1737], ["C", 0.8333, 0.6667, 0.1737], ["C", 0.8333, 0.1667, 0.1737], ["Si", 1.0, 0.5, 0.214], ["Si", 0.1667, 0.8333, 0.214], ["Si", 0.0, 0.0, 0.214], ["Si", 0.1667, 0.3333, 0.214], ["Si", 0.3333, 0.6667, 0.214], ["Si", 0.3333, 0.1667, 0.214], ["Si", 0.5, 0.5, 0.214], ["Si", 0.6667, 0.8333, 0.214], ["Si", 0.5, 1.0, 0.214], ["Si", 0.6667, 0.3333, 0.214], ["Si", 0.8333, 0.6667, 0.214], ["Si", 0.8333, 0.1667, 0.214], ["C", 0.1667, 0.6667, 0.2274], ["C", 0.3333, 0.0, 0.2274], ["C", 0.1667, 0.1667, 0.2274], ["C", 0.3333, 0.5, 0.2274], ["C", 0.5, 0.8333, 0.2274], ["C", 0.5, 0.3333, 0.2274], ["C", 0.6667, 0.6667, 0.2274], ["C", 0.8333, 0.0, 0.2274], ["C", 0.6667, 0.1667, 0.2274], ["C", 0.8333, 0.5, 0.2274], ["C", 0.0, 0.8333, 0.2274], ["C", 0.0, 0.3333, 0.2274], ["H", 0.1667, 0.6667, 0.2501], ["H", 0.3333, 0.0, 0.2501], ["H", 0.1667, 0.1667, 0.2501], ["H", 0.3333, 0.5, 0.2501], ["H", 0.5, 0.8333, 0.2501], ["H", 0.5, 0.3333, 0.2501], ["H", 0.6667, 0.6667, 0.2501], ["H", 0.8333, 0.0, 0.2501], ["H", 0.6667, 0.1667, 0.2501], ["H", 0.8333, 0.5, 0.2501], ["H", 0.0, 0.8333, 0.2501], ["H", 0.0, 0.3333, 0.2501], ["O", 0.1954, 0.8089, 0.8647], ["O", 0.5531, 0.3636, 0.8114], ["Si", 0.1349, 0.4186, 0.6837], ["O", 0.3102, 0.2778, 0.8438], ["Si", 0.3854, 0.4563, 0.7191], ["O", 0.8719, 0.8034, 0.8028], ["O", 0.6379, 0.3222, 0.9671], ["O", 0.2649, 0.4739, 0.6606], ["O", 0.1708, 0.8552, 0.6166], ["O", 0.2774, 0.2085, 0.7905], ["Si", 0.9387, 0.5397, 0.6833], ["Si", 0.6671, 0.441, 0.7862], ["O", 0.9943, 0.7007, 0.6685], ["O", 0.2012, 0.9662, 0.9098], ["Si", 0.7874, 0.1273, 0.831], ["O", 0.2205, 0.4195, 0.712], ["O", 0.8105, 0.2469, 0.8054], ["Si", 0.7098, 0.1912, 0.7776], ["O", 0.6849, 0.3425, 0.616], ["Si", 0.478, 0.0041, 0.8173], ["O", 0.9839, 0.0251, 0.9636], ["O", 0.3531, 0.187, 0.9663], ["Ba", 0.6916, 0.6662, 0.6591], ["O", 0.4606, 0.6095, 0.7382], ["O", 0.8414, 0.5238, 0.7095], ["O", 0.3111, 0.1422, 0.6179], ["Si", 0.1683, 0.9956, 0.6296], ["O", 0.6142, 0.765, 0.7844], ["O", 0.8528, 0.9457, 0.7604], ["Si", 0.9606, 0.157, 0.9475], ["O", 0.0121, 0.7574, 0.7607], ["Ba", 0.4631, 0.8496, 0.7128], ["Si", 0.3838, 0.2396, 0.8189], ["O", 0.6716, 0.314, 0.7663], ["Si", 0.2231, 0.1937, 0.7585], ["O", 0.9893, 0.52, 0.9654], ["O", 0.1825, 0.8633, 0.9657], ["O", 0.8332, 0.545, 0.796], ["Si", 0.8908, 0.5617, 0.9444], ["O", 0.0265, 0.9994, 0.6176], ["Si", 0.6349, 0.9089, 0.9463], ["O", 0.3185, 0.6394, 0.6154], ["Si", 0.1997, 0.737, 0.8342], ["O", 0.4515, 0.0344, 0.8822], ["O", 0.4984, 0.4735, 0.9659], ["Si", 0.8376, 0.3641, 0.6283], ["O", 0.1514, 0.5729, 0.8392], ["O", 0.8362, 0.4064, 0.6613], ["O", 0.9857, 0.2699, 0.6767], ["Ba", 0.6574, 0.1825, 0.915], ["O", 0.5185, 0.8055, 0.9226], ["O", 0.6162, 0.5318, 0.7666], ["O", 0.8818, 0.0639, 0.7112], ["Si", 0.7827, 0.8783, 0.7914], ["Si", 0.9525, 0.7157, 0.7936], ["Ba", 0.0262, 0.4501, 0.8902], ["O", 0.5546, 0.0455, 0.7846], ["O", 0.657, 0.8306, 0.6177], ["Si", 0.1535, 0.8364, 0.9331], ["O", 0.5495, 0.9864, 0.9641], ["O", 0.1758, 0.3451, 0.614], ["O", 0.9858, 0.4965, 0.6151], ["Si", 0.3511, 0.6878, 0.9293], ["O", 0.6862, 0.1305, 0.696], ["O", 0.1263, 0.2984, 0.9649], ["Si", 0.3067, 0.4913, 0.6278], ["O", 0.016, 0.2297, 0.9167], ["Si", 0.5083, 0.6009, 0.7721], ["O", 0.2805, 0.5477, 0.9106], ["Si", 0.0844, 0.8491, 0.6858], ["O", 0.5104, 0.814, 0.6644], ["O", 0.8194, 0.6602, 0.6171], ["O", 0.3601, 0.8344, 0.8194], ["O", 0.9811, 0.8686, 0.7094], ["Ba", 0.1416, 0.3591, 0.8163], ["O", 0.3681, 0.5096, 0.7896], ["O", 0.8522, 0.195, 0.9674], ["O", 0.9031, 0.2151, 0.8543], ["Ba", 0.2645, 0.2795, 0.9002], ["O", 0.818, 0.6315, 0.9652], ["Si", 0.297, 0.916, 0.8893], ["O", 0.3524, 0.3124, 0.7385], ["O", 0.6154, 0.0486, 0.838], ["O", 0.2758, 0.7952, 0.9182], ["O", 0.1867, 0.0346, 0.7477], ["O", 0.1909, 0.8479, 0.7122], ["Si", 0.9052, 0.098, 0.7447], ["O", 0.0881, 0.7574, 0.8134], ["O", 0.4623, 0.5008, 0.6184], ["O", 0.3256, 0.672, 0.9635], ["Si", 0.0847, 0.8738, 0.736], ["O", 0.0015, 0.7032, 0.925], ["O", 0.5396, 0.9941, 0.6192], ["Si", 0.4982, 0.3299, 0.9531], ["O", 0.7812, 0.0193, 0.9309], ["O", 0.394, 0.0928, 0.822], ["Ba", 0.6024, 0.3096, 0.7099], ["O", 0.7706, 0.0203, 0.6569], ["O", 0.4928, 0.4712, 0.6945], ["Si", 0.8262, 0.1265, 0.6848], ["O", 0.8096, 0.0053, 0.8132], ["O", 0.0907, 0.5419, 0.6883], ["O", 0.8403, 0.2188, 0.6172], ["O", 0.0735, 0.2033, 0.7558], ["O", 0.4964, 0.3145, 0.9201], ["O", 0.8011, 0.1636, 0.7533], ["Si", 0.6121, 0.9215, 0.6402], ["O", 0.8189, 0.4453, 0.9202], ["O", 0.1668, 0.9836, 0.6642], ["O", 0.6578, 0.8077, 0.9683]]}, "definitions": "The barrier for holes is the channel's valence edge less the insulator's, and that for electrons is the insulator's conduction edge less the channel's. By our own rule, the glass's valence edge passes over one filled level for every 20 anions, which in oxides usually puts it 0.2 to 0.7 eV under the highest, and with nitrogen can put it further. Its conduction edge passes over up to as many empty levels that are spread over fewer than ten atoms.", "run_times": ["r²SCAN and HSE06 on the channel's crystal (8 atoms): 8 s on 16 vCPUs (Intel Xeon).", "melt, quench and vibrations of the glass with PET-MAD, 6 runs (112 atoms): 2,638 to 3,218 s each on 4 vCPUs (AMD EPYC).", "r²SCAN relaxation of the glass in the DFT code, 6 runs (112 atoms): 131 to 828 s each on 16 vCPUs (AMD EPYC, Intel Xeon).", "levels of the glass in the DFT code, once with HSE06 and twice with dielectric-dependent PBE0, 6 runs (112 atoms): 359 to 433 s each on 16 vCPUs (AMD EPYC).", "melt and quench of the insulator on the channel with PET-MAD, 10 runs (278 atoms): 1,139 to 3,439 s each on 16 vCPUs (AMD EPYC, Intel Xeon).", "r²SCAN relaxation of the stack in the DFT code, 10 runs (374 atoms): 170 to 473 s each on 16 vCPUs (Intel Xeon)."]}